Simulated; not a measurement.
{"formula": "Ag3Zn4", "space_group": "Immm", "property": "optical response and colour of a metal", "method": {"name": "r²SCAN", "program": "dft", "known_error": "In our tests on 21 metals, its reflectance near 633 nm missed the measured one by 4 percentage points in the median, but by 19 to 28 in copper, TiN and AuAl₂, and in an earlier test by 38 in VN."}, "notes": ["The spectrum is that of independent particles, without local fields or spin–orbit coupling. The free electrons' damping isn't calculated, but taken as 0.1 eV. The transitions between bands are smeared by 0.1 eV, and their lifetimes, which would smooth peaks and dips, are left out.", "A reflectance is a flat surface's at normal incidence, and the colour is that of its mirror reflection in daylight. They and ε are means over polarisations. The film is free-standing and has that mean ε, and the sunlight is AM1.5G. The sphere is far smaller than the wavelength, and a value for a range is a mean over photon energy.", "r²SCAN puts the filled d bands of Ag too high, so any transitions from them begin too low, in a true metal by some tenths of an eV.", "The lowest plasmon is taken as the first energy at which ε₁ rises through zero with an ε₂ under 2, or under 5 if that zero is sharp. The strongest peak of energy loss can lie far higher. Over 8 eV ε₁ often grazes zero, so the plasmon can be many eV wide, and another zero could have counted. Its energy hasn't been tested against measurement."], "caution": "The crystal's structure or ground state is in some doubt; see the notes after the results.", "values": {"unscreened_plasma_energy_of_free_electrons_eV": 8.93, "least_unscreened_plasma_energy_over_polarisations_eV": 8.3, "polarisation_of_plasmon_and_onset": "along b", "lowest_plasmon_eV": 8.99, "interband_onset_eV": null, "reflectance_percent": {"450 nm": 67, "550 nm": 72, "633 nm": 74, "650 nm": 75}, "permittivity_at_633_nm": {"ε1": -16, "ε2": 14}, "interband_ε2": {"0.5 eV": 42, "0.75 eV": 17, "1 eV": 8.5, "1.25 eV": 8.7, "1.5 eV": 9.0, "2 eV": 13, "3 eV": 8.9, "5 eV": 2.9}, "plasmonic_quality_−ε1/ε2_at_633_nm": 1.1, "colour_CIELAB": {"L*": 88, "a*": 0, "b*": 3, "C*": 3}, "sunlight_absorbed_by_an_opaque_piece_percent": 19, "daylight_through_a_10_nm_film_percent": 26, "width_of_hyperbolic_range_eV": 0.0, "absorption_of_a_small_sphere_in_water_um2_per_um3": {"400 to 700 nm": 16, "700 to 1350 nm": 2.1}, "mean_interband_ε2_from_800_to_2500_nm": 14}, "structure": {"cell": {"a": 2.984, "b": 3.46, "c": 20.754}, "sites": [["Ag", "2a", 0, 0, 0], ["Ag", "4i", 0, 0, 0.1447], ["Zn", "4i", 0, 0, 0.2835], ["Zn", "4i", 0, 0, 0.4281]], "relaxed_in": "r²SCAN", "starting_structure": "a calculated one from the Alexandria database"}, "ground_state": {"method": "r²SCAN", "program": "dft", "energy_above_hull_meV_per_atom": 29, "magnetic_order": "none"}, "notes_on_the_results": {"notes": ["The free electrons' plasma energy is 8.93 eV (9.0 along a, 9.4 along b and 8.3 along c). The plasmon is given for light polarised along b, where the crystal conducts best. With the transitions between bands, the lowest plasmon lies at 8.99 eV, where that polarisation's ε₁ rises through zero and ε₂, with the free electrons' part, is 1.9.", "Up to 8 eV, the mean ε₂ of the transitions between bands has a local peak of 13 at 2.0 eV. For light polarised along b, the ε₂ of the transitions between bands is already over 1 at 0.3 eV, the lowest energy that is looked at, so no onset is given. A clear window, in which it stays under 1 just above the plasmon, is looked for only where the plasmon lies under 5 eV.", "At 633 nm, depending on the polarisation, it reflects 76% along a, 73% along b and 72% along c, a contrast of 4 points.", "Between 0.5 and 5 eV, a small sphere of it in water absorbs with its most prominent peak at 4.82 eV, where its cross-section for each volume is 176 μm² per μm³ and ε is −3.4 + 2.4i for the polarisation that absorbs most. The sphere's plasmon needs ε₁ near −3.5 and a small ε₂.", "The remaining notes are on the crystal's structure and ground state.", "Started from a learned potential's guess instead, DFT relaxes the crystal into another form, with space group I4/mmm and 15.28 Å³ per atom, which is 4 meV per atom lower.", "Another structure of this formula, one from OQMD in space group P6_3/m, lies 11 meV per atom below the crystal."]}, "run_times": {"this_property": ["r²SCAN single point with independent-particle optics (7 atoms, 675 k-points, 87 bands, k·p interpolation between the k-points): 2.0 min on 4 vCPUs (Intel Xeon)."]}}